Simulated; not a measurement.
{"formula": "KSb", "space_group": "P2_1/c", "property": "the gap and the moments in HISS, a hybrid with two range separations", "method": {"name": "a middle-range hybrid, starting from the crystal as relaxed in r²SCAN+rVV10", "program": "dft", "run_in": "HISS", "in_general": "HISS has exact exchange only at middle range (Lucero et al., 2012). Spin–orbit coupling and zero-point motion are left out. Allowing for those, in our tests it usually beat HSE06 in main-group semiconductors above 1.5 eV (tetrahedral ones mostly within 0.3), copper and silver halides, and wide-gap ionic crystals, though there it stays too narrow. Narrower gaps were too wide, and transition-metal oxides' by up to 3 eV. The DFT code gives the levels and the moments, and our own scripts find the band edges among them.", "caveats": ["The authors of HISS fitted its three parameters partly to the band gaps of a small set of solids, and this crystal may have been among them."]}, "notes": ["The DFT code calculated the crystal as relaxed in r²SCAN+rVV10, with no atom moved, in HISS, which has exact exchange only at middle range, on PBE: at most 36%, where two electrons are 0.8 Å apart, and none where they meet or are far apart."], "structure": {"cell": {"a": 7.149, "b": 6.932, "c": 13.352, "beta": 115.02}, "sites": [["K", "4e", 0.2205, 0.0992, 0.3313], ["K", "4e", 0.2403, 0.6675, 0.5325], ["Sb", "4e", 0.3175, 0.1677, 0.6217], ["Sb", "4e", 0.3207, 0.5995, 0.2869]], "relaxed_in": "r²SCAN+rVV10", "starting_structure": "a measured one from the Crystallography Open Database"}, "values": {"band_gap_by_HISS_in_eV": 1.38, "excess_of_the_least_direct_gap_over_the_band_gap_by_HISS_in_eV": 0.02}, "notes_on_the_results": {"notes": ["Band gap (HISS): 1.38 eV, indirect, from a point near k = (0.12, 0, 0.25) to a point near k = (0.25, 0, −0.06). At their nearest, the two edges' k-points lie 0.15 Å⁻¹ apart. The least direct gap is 1.40 eV, at a point near k = (0.23, 0, −0.01). r²SCAN+rVV10's own gap is 0.94 eV, and its least direct gap is 0.96 eV. Here k is in the reciprocal axes of the conventional cell."]}, "run_times": {"this_calculation": ["HISS single point with band energies (16 atoms, 24 k-points, bands at 6 k-points): 3.0 min on 32 vCPUs (AMD EPYC)."]}}